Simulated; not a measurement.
{"formula": "SrLaAgSi3", "space_group": "Fmmm", "property": "electric field gradients and quadrupole couplings", "method": {"name": "r²SCAN", "program": "dft", "known_error": "In our tests on 74 crystals, 83 quadrupole couplings of various elements lay typically 10% from the measured ones, and within 25% four times in five, though small ones can be far off."}, "notes": ["The gradients are for atoms at rest. Vzz is the tensor's principal value of largest size. A coupling is the size of eQVzz/h, for the isotope's tabulated quadrupole moment Q (Stone, IAEA, INDC(NDS)-0833, 2021). A site's number counts its element's sites in the structure's order."], "caution": "Some of these results are doubtful; see the notes after them.", "values": {"sites": {"Sr": {"Vzz_1e21_V_per_m2": 0.21, "asymmetry": 0.78, "isotope": "87Sr", "quadrupole_coupling_size_MHz": 1.52, "highest_NQR_line_MHz": 0.24}, "La": {"Vzz_1e21_V_per_m2": 1.19, "asymmetry": 0.39, "Vzz_axis": "along c", "isotope": "139La", "quadrupole_coupling_size_MHz": 5.93, "highest_NQR_line_MHz": 1.25}, "Ag": {"Vzz_1e21_V_per_m2": 13.4, "asymmetry": 0.07}, "Si1": {"Vzz_1e21_V_per_m2": 2.13, "asymmetry": 0.26}, "Si2": {"Vzz_1e21_V_per_m2": 1.78, "asymmetry": 0.13}}}, "structure": {"cell": {"a": 8.408, "b": 9.014, "c": 14.655}, "sites": [["Sr", "8f", 0.25, 0.25, 0.25], ["La", "8h", 0, 0.2425, 0], ["Ag", "8i", 0, 0, 0.3319], ["Si", "8i", 0, 0, 0.1602], ["Si", "16n", 0.2459, 0, 0.0801]], "relaxed_in": "r²SCAN", "starting_structure": "a calculated one from the Open Quantum Materials Database"}, "ground_state": {"method": "r²SCAN", "program": "dft", "energy_above_hull_meV_per_atom": 1, "magnetic_order": "none"}, "notes_on_the_results": {"notes": ["At Sr, Ag, Si1 and Si2, a coarser mesh of k-points may change the gradient by up to a quarter, or by 0.04 × 10²¹ V/m² where it is small."]}, "run_times": {"this_property": ["r²SCAN single point with electric field gradients, 2 runs (12 atoms): 9 s (360 k-points) and 16 s (720 k-points) on 16 vCPUs (AMD EPYC)."]}}